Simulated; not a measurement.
{"formula": "Cu2GeS3", "space_group": "Cmc2_1", "property": "refractive index and optical absorption", "method": {"name": "r²SCAN by independent particles, moved to HSE06's gap, without excitons, local fields, phonons or spin–orbit coupling", "program": "dft", "known_error": "In our tests on 54 crystals with direct gaps over 1.2 eV, it missed the refractive index measured below the gap by 3% on average, while Abbe numbers were about a quarter too high, and absorption near the edge was often only half the measured."}, "notes": ["The onsets share the error of HSE06's gap. In our tests on 80 compounds of Cu or Ag, HSE06 missed the measured gap by 0.35 eV on average, and was usually too narrow.", "The remaining notes are on the crystal's structure and ground state.", "r²SCAN puts Cu's and Ag's filled d levels too high, so such a compound's gap is typically 0.6 to 1.1 eV too narrow, and can close."], "caution": "Some of these results are doubtful; see the notes after them.", "values": {"refractive_index_at_long_wavelengths": 2.96, "electronic_permittivity": 8.73, "refractive_index_at_589_nm": 3.53, "refractive_index_at_589_nm_by_polarisation": {"along a": 3.47, "along b": 3.46, "along c": 3.67}, "birefringence_at_long_wavelengths": 0.133, "birefringence_at_589_nm": 0.217, "abbe_number": null, "onset_of_direct_absorption_at_1_per_μm_eV": 1.52, "onset_above_band_gap_eV": 0.02, "onset_of_direct_absorption_at_10_per_μm_eV": 2.09, "direct_absorption_at_589_nm_per_μm": 11, "efficiency_of_an_ideal_solar_cell_0.5_μm_thick_by_direct_absorption_percent": 31.2}, "structure": {"cell": {"a": 11.091, "b": 6.436, "c": 6.15}, "sites": [["Cu", "8b", 0.1643, 0.1651, 0], ["Ge", "4a", 0, 0.3259, 0.476], ["S", "4a", 0, 0.333, 0.8579], ["S", "8b", 0.1668, 0.1692, 0.3702]], "relaxed_in": "r²SCAN", "starting_structure": "a calculated one from the Open Quantum Materials Database"}, "ground_state": {"method": "r²SCAN", "program": "dft", "energy_above_hull_meV_per_atom": 16, "magnetic_order": "none"}, "notes_on_the_results": {"notes": ["Every transition is moved up by 0.80 eV, which makes the least direct gap 1.50 eV, as in HSE06. That is also its band gap.", "The transition across r²SCAN's least direct gap, at Γ, is allowed: its Kane energy 2|p|²/m is 3.02 eV, as a mean over polarisations (0.00 along a, 3.1 along b and 5.9 along c). That is summed over the 2 transitions within about 0.03 eV of the lowest. Another strong transition lies only 0.03 eV higher, and isn't counted.", "The polarisations' onsets lie close together: their spread, from where one reaches 1 per μm to where all do, is 0.05 eV.", "Up to 9 eV, the mean ε₂, smoothed, has 6 peaks, of which the lowest in energy and the most prominent are 6.3 at 2.4 eV, 7.4 at 3.2 eV, 7.6 at 4.4 eV and 8.6 at 6.1 eV.", "Light of 589 nm lies above the direct gap, so the index there is the real part of a complex one, which we haven't tested and which can change fast with the wavelength. The mean index doesn't rise from 656 nm to 486, where it is 3.43 and 3.01, so it has no Abbe number.", "Sunlight (AM1.5G) offers 28.9 mA/cm² above the band gap of 1.50 eV, of which a film 500 nm thick on a mirror, with no reflection at its front, absorbs 28.2. With only the radiative loss of a perfect absorber with that gap, a film's efficiency would be 31.2%. That is as uncertain as the absorption near the edge.", "The shift exceeds the gap that it corrects, so the strength of the absorption near the edge is uncertain.", "The remaining notes are on the crystal's structure and ground state.", "Another structure of this formula, one from the Materials Project in space group Cc, lies 7 meV per atom below the crystal."]}, "run_times": {"this_property": ["HSE06 single point with band energies (12 atoms, 105 k-points, bands at 5 k-points): 56 s on 16 vCPUs (AMD EPYC).", "r²SCAN single point with independent-particle optics, 2 runs (12 atoms, 144 k-points): 39 s (1 k-point for the optics, 17 empty bands) and 9.8 min (44 empty bands) on 4 vCPUs (AMD EPYC).", "Together these used 57 vCPU-minutes."]}}